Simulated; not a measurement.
{"formula": "Ni2NbSb", "space_group": "P6_3/mmc", "property": "Bader charges", "method": {"name": "r²SCAN, with Bader's analysis of the density", "program": "our DFT code", "known_error": "In our tests on over 100 crystals, our DFT code's and VASP's mean charges of an element differed by 0.01 e in the median, and by about 0.3 e at most, in perchlorates, where our DFT code's match a calculation with all the electrons."}, "notes": ["A Bader charge is not an oxidation state: in a salt it's usually smaller, and in an alloy it also counts how the atoms share the space.", "Our own script averages the atoms' charges, and gives any maximum of the density on a bond between two like atoms of a non-metal or metalloid to those atoms.", "Electrons between the atoms, as in an electride, count as an atom's unless the density has a maximum there.", "The values leave out spin–orbit coupling."], "values": {"mean_charges_e": {"Ni": -0.53, "Nb": 1.23, "Sb": -0.17}, "mean_basin_volumes_Å3": {"Ni": 12.8, "Nb": 14.3, "Sb": 19.8}}, "structure": {"cell": {"a": 4.142, "c": 8.021}, "sites": [["Ni", "4f", "1/3", "2/3", 0.5997], ["Nb", "2c", "1/3", "2/3", 0.25], ["Sb", "2a", 0, 0, 0]], "relaxed_in": "r²SCAN", "starting_structure": "a calculated one from the Alexandria database"}, "ground_state": {"method": "r²SCAN", "program": "our DFT code", "energy_above_hull_meV_per_atom": 86, "magnetic_order": "none"}, "run_times": {"this_property": ["Our DFT code, r²SCAN single point with Bader charges (8 atoms, 864 k-points): 13 s on 4 vCPUs (AMD EPYC)."]}}